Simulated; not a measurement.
{"formula": "LaSc(BO3)2", "space_group": "R-3", "property": "lattice thermal conductivity", "of": {"temperature_K": 300}, "method": {"name": "harmonic phonons by finite displacements in r²SCAN", "program": "Our DFT code for the forces and phonopy 4.13 for the interpolation, with our own scripts for the force constants and sums", "known_error": "In our tests of r²SCAN, 11 of 136 crystals with a measured structure had an imaginary mode, and in 7 crystals whose lowest mode was at 20i to 73i cm⁻¹, VASP's lay within 9 cm⁻¹ of it."}, "notes": ["Wavevectors q are in the reciprocal axes of the conventional cell.", "The remaining notes are on the crystal's structure and ground state.", "The gap in r²SCAN is typically 20 to 30% too narrow, by our tests."], "caution": "Some of these results are doubtful; see the notes after them.", "structure": {"cell": {"a": 4.978, "c": 16.524}, "sites": [["La", "3a", 0, 0, 0], ["Sc", "3b", 0, 0, 0.5], ["B", "6c", 0, 0, 0.2413], ["O", "18f", 0.0379, 0.4145, 0.9101]], "relaxed_in": "r²SCAN", "starting_structure": "a calculated one, made by putting other elements into a structure from the Materials Project or the Crystallography Open Database and relaxing it with the learned potential PET-OMat"}, "values": {"conductivity_W_per_m_K": null}, "ground_state": {"method": "r²SCAN", "program": "our DFT code", "energy_above_hull_meV_per_atom": 16, "magnetic_order": "none"}, "notes_on_the_results": {"notes": ["No conductivity was calculated, since the Boltzmann equation needs every phonon to be real.", "There are imaginary modes at 1 of the 8 wavevectors that were calculated. The lowest calculated mode is 46i cm⁻¹ at q = (0, 1/2, 1). It has 57% of its kinetic energy on La and 32% on O, and moves the atoms mostly perpendicular to c. O moves furthest. So the crystal would distort at 0 K, unless zero-point motion prevents it. Heat can make such a structure stable, which harmonic phonons can't show."]}, "run_times": {"this_property": ["Our DFT code, r²SCAN single point, 51 runs: from 8 s (10 atoms, 128 k-points) to 30 s (20 atoms, 64 k-points) on 4 vCPUs (AMD EPYC), summing to 20 min.", "Our DFT code, r²SCAN single point, 60 runs (40 atoms, 32 k-points): 16 to 28 s each on 16 vCPUs (AMD EPYC), summing to 20 min.", "Our DFT code, r²SCAN DFPT permittivity and Born charges with their ground state (10 atoms, 81 k-points, further k-points of its own for the field's response): 7 s on 16 vCPUs (AMD EPYC).", "phonopy, phonon spectrum and thermal properties from given force constants (10 atoms): 4 s on 4 vCPUs (AMD EPYC).", "phonopy, phonon density of states from given force constants (10 atoms): 4 s on 4 vCPUs (AMD EPYC).", "Together these used 6.8 vCPU-hours."]}}